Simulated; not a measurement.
{"formula": "KGaH3BP2O10", "space_group": "C2/c", "property": "relaxed structure and formation energy", "method": {"name": "r²SCAN", "program": "dft", "known_error": "On oxides and halides in our tests, it missed measured formation enthalpies by 0.07 eV per atom and volumes by 1% on average. Its competing phases and elements may have used any of our builds. Put on one zero, their energies agreed within 0.13 meV per atom in nine of ten, but about one magnetic run in fifty ended in another state."}, "notes": ["The hull is built from a list of measured and predicted phases of these elements, in the same method. Most of those were relaxed by a learned potential and then loosely by DFT, which in a few left the potential's cell as it was.", "A label such as H1 counts that element's sites, in the structure's order.", "Our list of phases has no other structure of this formula, so none was compared.", "The gap in r²SCAN is typically 20 to 30% too narrow, by our tests."], "values": {"formation_energy_eV_per_atom": -2.108, "energy_above_hull_meV_per_atom": 0, "cohesive_energy_eV_per_atom": 5.0, "band_gap_eV": 5.89, "gap_is_direct": true, "least_direct_gap_eV": 5.89, "density_g_per_cm3": 3.1, "volume_Å3_per_atom": 10.24, "magnetic_order": "none", "dimensions_of_bonding": 3, "is_polar": false, "nearest_neighbours_Å": {"H–O": 0.97, "B–O": 1.46, "P–O": 1.52, "Ga–O": 1.94, "K–O": 2.65}, "neighbours": {"K": "8 O at 2.65 to 2.81 Å [2 more O at 3.37 Å]", "Ga": "6 O (2 at 1.94, 2 at 1.97 and 2 at 2.01 Å) [GaO₆ octahedron]", "H1": "2 O at 1.20 Å (180° apart)", "H2": "1 O at 0.97 Å, facing 1 O at 2.11 Å (O–H···O 169°)", "B": "4 O (2 at 1.46 and 2 at 1.47 Å)", "P": "4 O at 1.52 to 1.56 Å", "O1": "1 H at 0.97 Å, 1 B at 1.47 Å and 1 Ga at 2.01 Å (B–O–Ga 130°)", "O2": "1 B at 1.46 Å, 1 P at 1.56 Å (B–O–P 137°) and 1 K at 2.75 Å", "O3 and O5": "1 P at 1.52 to 1.53 Å, 1 Ga at 1.94 to 1.97 Å (P–O–Ga 130 to 135°) and 1 K at 2.65 to 2.81 Å", "O4": "1 H at 1.20 Å, 1 P at 1.54 Å and 1 K at 2.78 Å"}, "lowest_mixture_of_other_formulas": [{"formula": "KGaP2O7", "space_group": "P2_1/c", "share_of_atoms": 0.611, "formation_energy_eV_per_atom": -2.412, "structure_is_from": "the Materials Project"}, {"formula": "H3BO3", "space_group": "P3_2", "share_of_atoms": 0.389, "formation_energy_eV_per_atom": -1.61, "structure_is_from": "the Materials Project"}], "energy_above_that_mixture_meV_per_atom": -8}, "structure": {"cell": {"a": 10.845, "b": 8.169, "c": 9.292, "beta": 116.41}, "sites": [["K", "4e", 0, 0.1313, 0.25], ["Ga", "4c", 0.25, 0.25, 0], ["H", "4d", 0.25, 0.25, 0.5], ["H", "8f", -0.0055, 0.3064, 0.9235], ["B", "4e", 0, 0.5432, 0.25], ["P", "8f", 0.2356, 0.0659, 0.6862], ["O", "8f", 0.063, 0.3559, 0.8966], ["O", "8f", 0.1044, 0.4357, 0.2424], ["O", "8f", 0.1778, 0.0987, 0.1053], ["O", "8f", 0.1812, 0.2085, 0.5651], ["O", "8f", 0.1938, 0.0948, 0.82]], "relaxed_in": "r²SCAN", "before_relaxation": {"source": "a measured one from the Crystallography Open Database", "space_group": "C2/c", "cell": {"a": 10.863, "b": 8.162, "c": 9.305, "beta": 116.59}, "sites": [["K", "4e", 0, 0.1302, 0.25], ["Ga", "4c", 0.25, 0.25, 0], ["H", "4d", 0.25, 0.25, 0.5], ["H", "8f", 0.016, 0.333, 0.922], ["B", "4e", 0, 0.5447, 0.25], ["P", "8f", 0.2365, 0.0651, 0.6877], ["O", "8f", 0.063, 0.3542, 0.8956], ["O", "8f", 0.1037, 0.4356, 0.2409], ["O", "8f", 0.1795, 0.0993, 0.1064], ["O", "8f", 0.1809, 0.2068, 0.5672], ["O", "8f", 0.1958, 0.0931, 0.822]]}}, "measured": ["Measured at 295 K: a = 10.863 Å, b = 8.162 Å, c = 9.305 Å and β = 116.59° (Mi et al., Zeitschrift für Kristallographie - New Crystal Structures, 2002; COD 8100652). The relaxed volume is 0.1% smaller. In the measured cell, the relaxed fractional coordinates put every atom but H within 0.03 Å of its measured place, and every H within 0.33 Å. A measured place of H is often rough, above all where it was found with X-rays, which hardly see H and put it too near the atom that it is bonded to."], "notes_on_the_results": {"notes": ["DFT reaches this structure both by itself and after a learned potential has taken the relaxation's first steps. No distortion of lower symmetry was looked for, except any that an order of spins or orbitals brings, so the crystal may be unstable against one.", "Its formula gives only the ratio of its atoms. Judged by their distances, some form H4BP2O10 and H2BP2O10 groups.", "Through its 6 O, Ga shares corners with 2 B and 4 P. Through its 4 O, B shares corners with 2 Ga and 2 P. Through its 4 O, P shares corners with 2 Ga and 1 B. That count leaves out K.", "The formation energy is relative to bcc K, α-Ga, H₂ molecules, α-rhombohedral B, black P (measured enthalpies usually start from red P or else from white P, which lies higher) and O₂ molecules.", "No moments survive from a start with parallel spins.", "The band gap is direct, at Γ."]}, "run_times": {"relaxation_and_ground_state": ["The learned potential PET-MAD, first guess at the structure, which DFT may not use (36 atoms): 12 s on 4 vCPUs (Intel Xeon).", "r²SCAN single point, 3 runs (36 atoms): from 11 s (32 k-points, spin-polarised) to 15 s (120 k-points) on 16 vCPUs (AMD EPYC), summing to 39 s.", "r²SCAN relaxation, 2 runs (36 atoms): 9 s (18 k-points, 8 steps) and 12 s (32 k-points, 6 steps) on 16 vCPUs (AMD EPYC).", "r²SCAN single point with band energies, 2 runs (36 atoms, 32 k-points): 7 s (bands at 6 k-points) and 16 s (bands at 61 k-points) on 16 vCPUs (AMD EPYC).", "Together these used 23 vCPU-minutes."]}}